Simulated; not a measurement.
{"formula": "Rb2CaPaSe4", "space_group": "P2/m", "property": "Bader charges", "method": {"name": "r²SCAN+rVV10, with Bader's analysis of the density", "program": "our DFT code", "known_error": "In our tests on over 100 crystals, our DFT code's and VASP's mean charges of an element differed by 0.01 e in the median, and by about 0.3 e at most, in perchlorates, where our DFT code's match a calculation with all the electrons."}, "notes": ["Sites are numbered by element in the order of the structure's list, and are given only where an element's atoms differ by 0.05 e or more.", "A Bader charge is not an oxidation state: in a salt it's usually smaller, and in an alloy it also counts how the atoms share the space.", "Our own script averages the atoms' charges, and gives any maximum of the density on a bond between two like atoms of a non-metal or metalloid to those atoms.", "The values leave out spin–orbit coupling.", "The remaining notes are on the crystal's structure and ground state.", "Few compounds of Pa have been made, so a missing competing phase is likelier than usual.", "A partly filled 5f shell has several states in r²SCAN, and a calculation can end in one that is up to 0.1 eV per atom above the lowest, with another gap and another ranking of the magnetic orders.", "r²SCAN puts the filled 5f levels of protactinium too high and the empty ones too low, so the real gap may be much wider than r²SCAN's.", "With spin–orbit coupling a gap in r²SCAN+rVV10 is usually too narrow, so it needn't be nearer the real one than the gap without.", "r²SCAN+rVV10 can choose the wrong magnetic order, or give one to a crystal that really has none."], "caution": "The crystal's structure or ground state is in some doubt; see the notes after the results.", "structure": {"cell": {"a": 7.398, "b": 4.321, "c": 8.249, "beta": 107.47}, "sites": [["Rb", "1a", 0, 0, 0], ["Rb", "1e", 0.5, 0.5, 0], ["Ca", "1f", 0, 0.5, 0.5], ["Pa", "1g", 0.5, 0, 0.5], ["Se", "2m", 0.2453, 0, 0.6983], ["Se", "2n", 0.2756, 0.5, 0.3004]], "relaxed_in": "r²SCAN+rVV10", "starting_structure": "a calculated one from the Alexandria database"}, "values": {"mean_charges_e": {"Rb": 0.79, "Ca": 1.5, "Pa": 2.12, "Se": -1.3}, "charges_of_unlike_sites_e": {"Se1": -1.33, "Se2": -1.27}, "mean_basin_volumes_Å3": {"Rb": 28.6, "Ca": 14.2, "Pa": 21.8, "Se": 39.6}}, "ground_state": {"method": "r²SCAN+rVV10", "program": "our DFT code", "energy_above_hull_meV_per_atom": 0, "magnetic_order": "antiferromagnetic"}, "notes_on_the_results": {"notes": ["The remaining notes are on the crystal's structure and ground state.", "The ground state's moments on protactinium are the spins alone, without the orbital moments that spin–orbit coupling brings. The real moments on protactinium, and their order, may be quite different, or they may vanish."]}, "run_times": {"this_property": ["Our DFT code, r²SCAN+rVV10 single point with Bader charges (16 atoms, 90 k-points, spin-polarised): 58 s on 16 vCPUs (Intel Xeon)."]}}